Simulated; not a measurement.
{"formula": "SnSi2Te6", "space_group": "C2/c", "property": "relaxed structure and formation energy", "method": {"name": "r²SCAN+rVV10", "program": "dft"}, "notes": ["A learned potential took the relaxation's first steps, and DFT finished it. No distortion of lower symmetry was looked for, except any that an order of spins or orbitals brings, so the crystal may be unstable against one.", "The values with spin–orbit coupling rest on a further run, with no atom moved. All the others leave it out.", "The hull is built from a list of measured and predicted phases of these elements, in the same method. Most of those were relaxed by a learned potential and then loosely by DFT, which in a few left the potential's cell as it was.", "A label such as Te1 counts that element's sites, in the structure's order.", "The formation energy is relative to grey Sn, diamond Si and trigonal Te.", "Our list of phases has no other structure of this formula, so none was compared."], "caution": "Some of these results are doubtful; see the notes after them.", "structure": {"cell": {"a": 13.295, "b": 12.518, "c": 7.214, "beta": 104.18}, "sites": [["Sn", "4e", 0, 0.128, 0.25], ["Si", "8f", 0.193, 0.441, 0.2227], ["Te", "8f", 0.1131, 0.0662, 0.6714], ["Te", "8f", 0.1253, 0.3941, 0.5152], ["Te", "8f", 0.146, 0.2782, 0.003]], "relaxed_in": "r²SCAN+rVV10", "before_relaxation": {"source": "a calculated one from the Alexandria database", "space_group": "C2/c", "cell": {"a": 13.662, "b": 12.916, "c": 7.204, "beta": 103.26}, "sites": [["Sn", "4e", 0, 0.1229, 0.25], ["Si", "8f", 0.1989, 0.4399, 0.2239], ["Te", "8f", 0.1104, 0.0701, 0.6795], ["Te", "8f", 0.1307, 0.399, 0.5197], ["Te", "8f", 0.1494, 0.2794, 0.007]]}}, "values": {"formation_energy_eV_per_atom": -0.032, "energy_above_hull_meV_per_atom": 102, "cohesive_energy_eV_per_atom": 3.16, "band_gap_eV": 0.28, "gap_is_direct": false, "least_direct_gap_eV": 0.57, "density_g_per_cm3": 5.37, "volume_Å3_per_atom": 32.33, "magnetic_order": "none", "formation_energy_with_spin_orbit_eV_per_atom": -0.026, "band_gap_with_spin_orbit_eV": 0.28, "least_direct_gap_with_spin_orbit_eV": 0.55, "dimensions_of_bonding": 3, "is_polar": false, "nearest_neighbours_Å": {"Si–Te": 2.5, "Sn–Te": 2.99}, "neighbours": {"Sn": "6 Te (2 at 2.99, 2 at 3.14 and 2 at 3.49 Å) [2 more Te at 4.00 Å]", "Si": "4 Te (1 at 2.50, 2 at 2.56 and 1 at 2.58 Å) [SiTe₄ tetrahedron, angles 104 to 121°]", "Te1": "1 Si at 2.50 Å and 2 Sn at 2.99 and 3.14 Å", "Te2": "2 Si at 2.56 and 2.58 Å (99° apart)", "Te3": "1 Si at 2.56 Å, 1 Te at 2.86 Å (Si–Te–Te 97°) and 1 Sn at 3.49 Å"}, "shortest_distances_of_other_pairs_Å": {"Si–Si": 3.9}, "lowest_mixture_of_other_formulas": [{"formula": "SnSiTe3", "space_group": "P-31m", "share_of_atoms": 0.556, "formation_energy_eV_per_atom": -0.191, "structure_is_from": "OQMD"}, {"formula": "SiTe2", "space_group": "P2_1/c", "share_of_atoms": 0.333, "formation_energy_eV_per_atom": -0.082, "structure_is_by_analogy": true}, {"formula": "Te", "share_of_atoms": 0.111}], "energy_above_that_mixture_meV_per_atom": 102}, "notes_on_the_results": {"notes": ["With a gap as narrow as this crystal's, r²SCAN+rVV10 can put the wrong valley lowest, as it does in Ge.", "Through its 6 Te, Sn shares edges with 2 Sn, and corners with 6 Si. Through its 4 Te, Si shares corners with 3 Sn and 2 Si (Si–Te–Si 99°).", "No moments survive from a start with parallel spins.", "The band gap is indirect, from a point near k = (0.39, 0, 0.12) to a point near k = (0.4, 0, −0.4). The least direct gap lies at a point near k = (0.45, 0.17, −0.31). Here k is in the reciprocal axes of the conventional cell.", "In r²SCAN+rVV10, a gap as narrow as this crystal's is often half the real one, or less."], "on_the_method": {"known_error": "On compounds with a large volume per atom in our tests, it missed measured formation enthalpies by 0.06 eV per atom and volumes by 1.7% on average. Its competing phases and elements may have used any of our builds. Put on one zero, their energies agreed within 0.13 meV per atom in nine of ten, but about one magnetic run in fifty ended in another state."}}, "run_times": {"relaxation_and_ground_state": ["The learned potential PET-MAD, first guess at the structure, which DFT may not use (18 atoms): 17 s on 4 vCPUs (AMD EPYC).", "r²SCAN+rVV10 single point, 2 runs (18 atoms): 11 s (18 k-points, spin-polarised) and 12 s (75 k-points) on 16 vCPUs (AMD EPYC).", "r²SCAN+rVV10 single point (18 atoms, 24 k-points): 14 s on 4 vCPUs (AMD EPYC).", "r²SCAN+rVV10 relaxation (18 atoms, 36 k-points, 11 steps): 29 s on 16 vCPUs (AMD EPYC).", "r²SCAN+rVV10 single point with band energies, 3 runs (18 atoms, 48 k-points): from 16 s (bands at 68 k-points) to 43 s (bands at 105 k-points) on 16 vCPUs (AMD EPYC), summing to 82 s.", "r²SCAN+rVV10+SOC single point with band energies (18 atoms, 24 k-points, bands at 14 k-points): 26 s on 16 vCPUs (AMD EPYC).", "Together these used 45 vCPU-minutes."]}}